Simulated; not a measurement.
{"formula": "YNiAl", "space_group": "P-62m", "property": "relaxed structure and ground state", "method": {"name": "r²SCAN+rVV10", "program": "dft", "in_general": "The crystal is relaxed with density functional theory in a plane-wave PAW code, using r²SCAN+rVV10, with spin. That is r²SCAN, a meta-GGA functional, with the nonlocal rVV10 term for dispersion forces. DFT starts from a learned potential's guess (PET-MAD or PET-OMat) where that lies near the starting structure, and from the starting structure too where the guess goes far. A few collinear magnetic orders are tried wherever a moment survives, and the relaxation keeps the starting symmetry unless such an order lowers it. All this is at 0 K, for perfectly ordered crystals, without zero-point energy, spin–orbit coupling or a Hubbard U."}, "values": {"volume_Å3_per_atom": 17.9, "density_g_per_cm3": 5.4, "formation_energy_eV_per_atom": -0.585, "cohesive_energy_eV_per_atom": 4.92, "band_gap_eV": 0.0, "magnetic_order": "none"}, "structure": {"cell": {"a": 6.994, "c": 3.802}, "sites": [["Y", "3f", 0.4181, 0, 0], ["Ni", "1a", 0, 0, 0], ["Ni", "2d", "1/3", "2/3", 0.5], ["Al", "3g", 0.7656, 0, 0.5]], "relaxed_in": "r²SCAN+rVV10", "starting_structure": "a calculated one from the Materials Project", "before_relaxation": {"space_group": "P-62m", "cell": {"a": 6.938, "c": 3.888}, "sites": [["Y", "3f", 0.417, 0, 0], ["Ni", "1a", 0, 0, 0], ["Ni", "2d", "1/3", "2/3", 0.5], ["Al", "3g", 0.7675, 0, 0.5]]}}, "notes_on_the_results": {"notes": ["Relaxed YNiAl: space group P-62m, 9 atoms in the primitive cell, 17.90 Å³ per atom, 5.40 g/cm³", "Neighbours: Y has 5 Ni (4 at 2.83 and 1 at 2.92 Å), 6 Al (2 at 3.09 and 4 at 3.17 Å) and 4 Y at 3.64 Å. Ni1 has 6 Al at 2.51 Å and 3 Y at 2.92 Å. Ni2 has 3 Al at 2.74 Å and 6 Y at 2.83 Å. Al has 4 Ni (2 at 2.51 and 2 at 2.74 Å), 2 Al at 2.84 Å and 6 Y (2 at 3.09 and 4 at 3.17 Å). The shortest Ni–Ni distance is 3.80 Å.", "Formation energy: −0.585 eV per atom, from hcp Y (space group P6_3/mmc, ferromagnetic in r²SCAN+rVV10, unlike the real metal; the moments lower it by about 40 meV per atom), ferromagnetic fcc Ni (space group Fm-3m) and fcc Al (space group Fm-3m).", "Cohesive energy: 4.92 eV per atom, from free atoms. The elements' own are Y 4.34, Ni 4.91, Al 3.74. The calculated values leave out spin–orbit coupling, which lowers the cohesive energy of this crystal by 0.04 eV per atom, to 4.88. That estimate has only the changes in the elements' own cohesive energies.", "Magnetism: no moments. No lower state came from starting with parallel spins.", "Band gap (r²SCAN+rVV10): none, so it is a metal. The density of states at the Fermi level, averaged over about 0.1 eV, is 0.78 per eV per atom."]}, "run_times": {"this_calculation": ["r²SCAN+rVV10 single point, 5 runs (9 atoms): from 8 s (250 k-points, light settings) to 14 s (250 k-points, spin-polarised, light settings) on 4 vCPUs (AMD EPYC), summing to 59 s.", "r²SCAN+rVV10 relaxation, 2 runs (9 atoms, 5 steps): 17 s (637 k-points) and 27 s (270 k-points) on 16 vCPUs (Intel Xeon).", "r²SCAN+rVV10 single point with band energies (9 atoms, 360 k-points, bands at 144 k-points): 26 s on 16 vCPUs (Intel Xeon).", "Together these used 23 vCPU-minutes."]}}